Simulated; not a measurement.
{"formula": "CrZrTaO6", "space_group": "P4_2nm", "property": "electric field gradients and quadrupole couplings", "method": {"name": "r²SCAN+U (U = 1 eV on Cr)", "program": "dft", "known_error": "In our tests on 74 crystals, none a known magnet or with a U, 83 quadrupole couplings lay typically 10% from the measured ones, but small ones can be far off, and in four salts with nearly degenerate d orbitals Fe's Mössbauer splittings were mostly 1.6 to 3 times too large."}, "notes": ["The gradients are for atoms at rest. Vzz is the tensor's principal value of largest size. A coupling is the size of eQVzz/h, for the isotope's tabulated quadrupole moment Q (Stone, IAEA, INDC(NDS)-0833, 2021). A site's number counts its element's sites in the structure's order.", "Spin–orbit coupling is left out, which can move the gradients at and beside Ta. In our tests it moved some heavy elements' by next to nothing, and Bi's in Bi₂Se₃ by over half.", "The gradients are those of the magnetic state, whose order, uneven filling of the orbitals or slight distortion can give a site a gradient or an asymmetry that the structure's symmetry forbids. Where it makes a site's atoms differ, the largest is given. An NQR line leaves out the hyperfine field of that order, which would split it.", "The remaining notes are on the crystal's structure and ground state.", "In our tests on oxides, the gap in r²SCAN with a U missed measured ones by 0.5 eV on average, and was about as often too wide as too narrow.", "r²SCAN+U can choose the wrong magnetic order, or give one to a crystal that really has none."], "values": {"sites": {"Cr": {"Vzz_1e21_V_per_m2": 0.76, "asymmetry": 0.56, "isotope": "53Cr", "quadrupole_coupling_size_MHz": 2.75, "highest_NQR_line_MHz": 1.45}, "Zr": {"Vzz_1e21_V_per_m2": 7.05, "asymmetry": 0.3, "isotope": "91Zr", "quadrupole_coupling_size_MHz": 30.0, "highest_NQR_line_MHz": 8.85}, "Ta": {"Vzz_1e21_V_per_m2": -15.6, "asymmetry": 0.63, "isotope": "181Ta", "quadrupole_coupling_size_MHz": 1196, "highest_NQR_line_MHz": 246}, "O1": {"Vzz_1e21_V_per_m2": 3.23, "asymmetry": 0.57, "Vzz_axis": "towards a neighbouring Cr", "isotope": "17O", "quadrupole_coupling_size_MHz": 2.0, "highest_NQR_line_MHz": 0.567}, "O2": {"Vzz_1e21_V_per_m2": 4.16, "asymmetry": 0.75, "Vzz_axis": "at right angles to c (towards a neighbouring Cr)", "isotope": "17O", "quadrupole_coupling_size_MHz": 2.58, "highest_NQR_line_MHz": 0.71}, "O3": {"Vzz_1e21_V_per_m2": 4.26, "asymmetry": 0.58, "Vzz_axis": "towards a neighbouring Cr", "isotope": "17O", "quadrupole_coupling_size_MHz": 2.64, "highest_NQR_line_MHz": 0.748}}}, "structure": {"cell": {"a": 4.723, "c": 9.304}, "sites": [["Cr", "2a", 0, 0, 0], ["Zr", "2a", 0, 0, 0.3306], ["Ta", "2a", 0, 0, 0.6658], ["O", "4c", 0.1876, 0.1876, 0.833], ["O", "4c", 0.1988, 0.1988, 0.5095], ["O", "4c", 0.2008, 0.2008, 0.161]], "relaxed_in": "r²SCAN+U (U = 1 eV on Cr)", "starting_structure": "a calculated one from the Alexandria database"}, "ground_state": {"method": "r²SCAN+U", "program": "dft", "energy_above_hull_meV_per_atom": 32, "magnetic_order": "antiferromagnetic"}, "notes_on_the_results": {"notes": ["By Löwdin's projections, O1's p orbital along the axis of Vzz holds 1.63 electrons, and the two across it 1.69 each on average; O2's p orbital along the axis of Vzz holds 1.60 electrons, and the two across it 1.69 each on average; O3's p orbital along the axis of Vzz holds 1.62 electrons, and the two across it 1.70 each on average. These counts move charge from anions to cations, so they compare only between sites with like neighbours, and to about 0.03 electron. In our tests an imbalance of under 0.2 electron followed the gradient poorly."]}, "run_times": {"this_property": ["r²SCAN+U single point with electric field gradients (36 atoms, 96 k-points, spin-polarised): 82 s on 16 vCPUs (AMD EPYC).", "r²SCAN+U single point (36 atoms, 96 k-points, spin-polarised): 75 s on 16 vCPUs (AMD EPYC).", "Together these used 42 vCPU-minutes."]}}